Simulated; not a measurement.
{"formula": "Ba2Zn2In", "space_group": "C2/m", "property": "optical response and colour of a metal", "method": {"name": "r²SCAN", "program": "dft", "known_error": "In our tests on 21 metals, its reflectance near 633 nm missed the measured one by 4 percentage points in the median, but by 19 to 28 in copper, TiN and AuAl₂, and in an earlier test by 38 in VN."}, "notes": ["The spectrum is that of independent particles, without local fields or spin–orbit coupling. The free electrons' damping isn't calculated, but taken as 0.1 eV. The transitions between bands are smeared by 0.1 eV, and their lifetimes, which would smooth peaks and dips, are left out.", "A reflectance is a flat surface's at normal incidence, and the colour is that of its mirror reflection in daylight. They and ε are means over polarisations. The film is free-standing and has that mean ε, and the sunlight is AM1.5G. The sphere is far smaller than the wavelength, and a value for a range is a mean over photon energy. The dip is the lowest clear local minimum from 390 to 750 nm, and its place is only rough.", "The lowest plasmon is taken as the first energy at which ε₁ rises through zero with an ε₂ under 2, or under 5 if that zero is sharp. The strongest peak of energy loss can lie far higher. Over 8 eV ε₁ often grazes zero, so the plasmon can be many eV wide, and another zero could have counted. Its energy hasn't been tested against measurement."], "values": {"unscreened_plasma_energy_of_free_electrons_eV": 2.31, "least_unscreened_plasma_energy_over_polarisations_eV": 2.16, "polarisation_of_plasmon_and_onset": "none, as they are those of the mean ε", "lowest_plasmon_eV": 9.48, "interband_onset_eV": null, "reflectance_percent": {"450 nm": 53, "550 nm": 52, "633 nm": 51, "650 nm": 50}, "permittivity_at_633_nm": {"ε1": 0.19, "ε2": 16}, "dip_in_reflectance": {"wavelength_nm": 420, "reflectance_percent": 49}, "interband_ε2": {"0.5 eV": 51, "0.75 eV": 35, "1 eV": 27, "1.25 eV": 23, "1.5 eV": 20, "2 eV": 17, "3 eV": 10, "5 eV": 3.6}, "colour_CIELAB": {"L*": 77, "a*": -1, "b*": -1, "C*": 1}, "sunlight_absorbed_by_an_opaque_piece_percent": 44, "daylight_through_a_10_nm_film_percent": 28, "width_of_hyperbolic_range_eV": 0.0, "absorption_of_a_small_sphere_in_water_um2_per_um3": {"400 to 700 nm": 20, "700 to 1350 nm": 6.6}, "mean_interband_ε2_from_800_to_2500_nm": 29}, "structure": {"cell": {"a": 11.738, "b": 5.126, "c": 12.13, "beta": 119.44}, "sites": [["Ba", "4i", 0.0218, 0, 0.3365], ["Ba", "4i", 0.216, 0, 0.1214], ["Zn", "4i", 0.368, 0, 0.4528], ["Zn", "4i", 0.4902, 0, 0.8943], ["In", "4i", 0.2736, 0, 0.6484]], "relaxed_in": "r²SCAN", "starting_structure": "a calculated one from the Alexandria database"}, "ground_state": {"method": "r²SCAN", "program": "dft", "energy_above_hull_meV_per_atom": 60, "magnetic_order": "none"}, "notes_on_the_results": {"notes": ["The free electrons' plasma energy is 2.31 eV (2.4 nearly perpendicular to the bc plane, 2.4 along b and 2.2 at 9° from c). The mean ε₁ first rises through zero at 1.90 eV, but with an ε₂ of 16 that is too damped to count as a plasmon. The lowest zero that is sharp, or has little loss, is the plasmon at 9.48 eV.", "The mean ε₂ of the transitions between bands is already over 1 at 0.3 eV, the lowest energy that is looked at, so no onset is given. A clear window, in which it stays under 1 just above the plasmon, is looked for only where the plasmon lies under 5 eV.", "At 633 nm, by axis, ε is −1.6 + 17i at 11° from c, −1.2 + 12i along b and 3.4 + 20i at 40° from a. Depending on the polarisation, the reflectance runs from 48 to 52%, a contrast of 4 points.", "The absorption of a small sphere of it in water has no strong, clear peak between 0.5 and 5 eV, but rises to 139 μm² per μm³ by 5 eV. The sphere's plasmon needs ε₁ near −3.5 and a small ε₂.", "From 0.43 eV to 2.05 eV, ε₁ is negative for one polarisation and positive for another, and that is the widest of several such stretches. But to count as hyperbolic it has to be larger in size than ε₂ in both, and no such range is 0.05 eV wide. Within that stretch it comes nearest at 1.04 eV, where ε is −17 + 31i nearly perpendicular to the ab plane and 10 + 24i at 3° from a.", "The remaining notes are on the crystal's structure and ground state.", "Another structure of this formula, one from Alexandria in space group Immm, lies 18 meV per atom below the crystal."]}, "run_times": {"this_property": ["r²SCAN single point with independent-particle optics (10 atoms, 240 k-points, 164 bands, k·p interpolation between the k-points): 86 s on 16 vCPUs (Intel Xeon)."]}}